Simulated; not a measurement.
{"formula": "C11H17N5S2", "space_group": "P-1", "property": "orbital make-up of the electronic states", "method": {"name": "r²SCAN+rVV10, with Löwdin's projections of the states", "program": "our DFT code", "known_error": "In our tests on 61 crystals, our DFT code and VASP agreed within 0.05 eV on a centre and 1 point on a share nine times in ten, but another choice of orbitals often changes a share by 10 to 60% of itself, and typically moves a centre by 0.1 eV, or by 0.3 for an early metal's d and 0.7 for a metal's p."}, "notes": ["Our DFT code projects the states on free atoms' orbitals, made orthogonal by Löwdin's method, and our own script averages over energy, so counts and shares are approximate.", "A shell's centre is the mean energy of the middle 80% of its filled states, over all its element's atoms, and its marks are the means around their 10% and 90% points. Its count includes its share of the bonds, so a formally empty shell has one too.", "Energies are from the valence-band top, and states are counted down to −12 eV. A shell may have gaps between its marks, so its centre is a mean and needn't be a level. Weight in a distant band can pull a mark far out, and the centre too.", "The shares of the highest filled and the lowest empty state are means over any states that are degenerate with them. Those within 0.3 eV can differ, since a flatter band nearby can outweigh that state.", "The rest of the states lies in shells that aren't named, such as most elements' outer s, or in no orbital, as between the atoms.", "The remaining notes are on the crystal's structure and ground state.", "In a crystal of molecules, the gap in r²SCAN+rVV10 was typically 35 to 45% narrower than by G₀W₀ in our tests."], "caution": "Some of these results are doubtful; see the notes after them.", "structure": {"cell": {"a": 7.833, "b": 8.142, "c": 11.668, "alpha": 86.84, "beta": 77.69, "gamma": 65.51}, "sites": [["C", "2i", 0.1149, 0.1334, 0.1319], ["C", "2i", 0.1225, 0.5034, 0.1888], ["C", "2i", 0.125, 0.2815, 0.0493], ["C", "2i", 0.1547, 0.6752, 0.18], ["C", "2i", 0.2172, 0.9095, 0.4066], ["C", "2i", 0.2456, 0.4611, 0.5159], ["C", "2i", 0.2551, 0.2751, 0.5288], ["C", "2i", 0.288, 0.0016, 0.588], ["C", "2i", 0.2981, 0.1595, 0.6216], ["C", "2i", 0.3644, 0.7816, 0.7307], ["C", "2i", 0.3668, 0.6082, 0.7628], ["H", "2i", 0.0298, 0.4643, 0.8031], ["H", "2i", -0.02, 0.38, 0.0458], ["H", "2i", 0.0511, 0.1875, 0.222], ["H", "2i", 0.026, 0.0743, 0.1055], ["H", "2i", 0.0691, 0.7623, 0.2576], ["H", "2i", 0.1097, 0.7484, 0.1028], ["H", "2i", 0.191, 0.8063, 0.461], ["H", "2i", 0.1209, 0.5586, 0.5755], ["H", "2i", 0.1645, 0.4293, 0.2669], ["H", "2i", 0.096, 0.985, 0.3658], ["H", "2i", 0.1984, 0.2262, 0.9604], ["H", "2i", 0.2348, 0.5033, 0.4264], ["H", "2i", 0.2569, 0.0254, 0.1302], ["H", "2i", 0.3047, 0.648, 0.174], ["H", "2i", 0.3296, 0.1878, 0.7017], ["H", "2i", 0.3464, 0.846, 0.3384], ["H", "2i", 0.3731, 0.4676, 0.535], ["N", "2i", 0.2203, 0.1963, 0.4433], ["N", "2i", 0.2239, 0.3837, 0.0836], ["N", "2i", 0.2388, 0.0333, 0.4803], ["N", "2i", 0.309, 0.8396, 0.6342], ["N", "2i", 0.3627, 0.4696, 0.7859], ["S", "2i", 0.4229, 0.8968, 0.8298], ["S", "2i", 0.4589, 0.2992, 0.0476]], "relaxed_in": "r²SCAN+rVV10", "starting_structure": "a measured one from the Crystallography Open Database"}, "values": {"filled_shells": {"C 2p": {"electrons_per_atom": 2.9, "centre_eV": -4.99, "lower_mark_eV": -8.8, "upper_mark_eV": -1.8}, "H 1s": {"electrons_per_atom": 0.7, "centre_eV": -5.23, "lower_mark_eV": -10.2, "upper_mark_eV": -2.7}, "N 2p": {"electrons_per_atom": 3.3, "centre_eV": -4.19, "lower_mark_eV": -9.1, "upper_mark_eV": -0.6}, "S 3p": {"electrons_per_atom": 3.8, "centre_eV": -2.83, "lower_mark_eV": -7.4, "upper_mark_eV": -0.3}}, "shares_within_0.3_eV_of_the_valence_band_top_percent": {"N 2p": 39, "S 3p": 29, "C 2p": 25, "H 1s": 4, "the rest": 3}, "shares_within_0.3_eV_of_the_conduction_band_bottom_percent": {"N 2p": 50, "C 2p": 38, "S 3p": 7, "H 1s": 1, "the rest": 4}, "shares_of_the_highest_filled_state_percent": {"N 2p": 41, "C 2p": 31, "S 3p": 20, "H 1s": 6, "the rest": 1}, "shares_of_the_lowest_empty_state_percent": {"N 2p": 48, "C 2p": 39, "S 3p": 7, "H 1s": 2, "the rest": 4}}, "ground_state": {"method": "r²SCAN+rVV10", "program": "our DFT code", "energy_above_hull_meV_per_atom": 237, "magnetic_order": "none"}, "notes_on_the_results": {"notes": ["What a shell has below the lowest energy that is counted, as in the 2s bands of N, O and F, is left out, so its count can be short. That limit may run through a band here, so the marks and centres of H 1s may depend on it."]}, "run_times": {"this_property": ["Our DFT code, r²SCAN+rVV10 single point with density of states (70 atoms, 48 k-points, 320-point k-mesh for the density of states): 2.1 min on 16 vCPUs (AMD EPYC)."]}}